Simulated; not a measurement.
{"formula": "KTaO3", "space_group": "Pm-3m", "property": "a U for most anions' p and metals' d shells, and the gap", "method": {"name": "ACBN0, starting from the crystal as relaxed in r²SCAN", "program": "Octopus 16.4; Quantum ESPRESSO 7.5", "run_in": "PBEsol+U by ACBN0", "as_run": ["Octopus calculated a U, less its J, for each shell below, from its own orbitals and occupations by ACBN0, self-consistently in PBEsol, without spin or spin–orbit coupling and with no atom moved."], "by_quantity": ["band gap: PBEsol with ACBN0's U's"], "in_general": "ACBN0 gives most anions' p shells and most metals' filled or filling d shells a U, from their Hartree–Fock energy, self-consistently in PBEsol without spin–orbit coupling. Its orbitals aren't orthogonalised, which can change gaps by 1 eV. A magnet starts from its ground state's order, and its orbitals' states aren't searched. On 67 crystals, four magnetic, our tests missed measured gaps by 0.5 eV on average, and by up to 2.4. Octopus calculates the U's and the bands, and Quantum ESPRESSO checks the gap with the same U's. Our own scripts read the gaps from them."}, "notes": ["Octopus calculated a U, less its J, for each shell below, from its own orbitals and occupations by ACBN0, self-consistently in PBEsol, without spin or spin–orbit coupling and with no atom moved.", "Hubbard U: Ta 5d 0.96 and O 2p 7.81 eV. No other shell gets one. A state counts towards a U by its share on that shell, so the U is smaller, often by half, where the shell's band mixes with another.", "The band edges were sought on the k-mesh, and at the ground state's own edges and nearest valleys."], "structure": {"cell": {"a": 3.99}, "sites": [["K", "1a", 0, 0, 0], ["Ta", "1b", 0.5, 0.5, 0.5], ["O", "3c", 0, 0.5, 0.5]], "relaxed_in": "r²SCAN", "starting_structure": "a measured one from the Crystallography Open Database"}, "values": {"band_gap_by_ACBN0_in_eV": 3.74, "mean_U_of_the_most_electronegative_anion's_p_shell_by_ACBN0_in_eV": 7.8}, "notes_on_the_results": {"notes": ["Band gap: those U's give 3.74 eV (Quantum ESPRESSO, which checks it, gives 3.77 eV). It is indirect, and the least direct one is 4.39 eV. In plain PBEsol, on the same structure, the gap is 2.13 eV."]}, "run_times": {"this_calculation": ["Octopus, PBEsol ACBN0 self-consistent DFT+U ground state with a second run without U (5 atoms, 4×4×4 k-mesh, 24×24×24 real-space grid): 1.7 min on 16 vCPUs (AMD EPYC)."]}}